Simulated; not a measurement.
{"formula": "Cs2HoNp3O12", "space_group": "R-3m", "property": "magnetic ground state among collinear orders", "method": {"name": "r²SCAN", "program": "our DFT code", "known_error": "On compounds of Ce, Yb and the actinides in our tests, it told rightly whether a magnet has a net moment or is an antiferromagnet in 29 of 41, and gave moments to 30 of 43 that have no magnetic order."}, "notes": ["The moments are spins alone, and a site's is that within a sphere whose radius is about 0.4 of its atom's shortest bond.", "A label such as O1 counts that element's sites, in the structure's order.", "The values with spin–orbit coupling rest on a further run, with no atom moved and the spins started along c. All the others leave it out. That run, and the one without it on the same k-points, are VASP's in r²SCAN, since our DFT code can't add it with our PAW files that hold 4f electrons in the core. VASP's hold them there too. A small change in an actinide's spin doesn't show that the coupling matters little.", "The polarisation is averaged over about 0.1 eV.", "Ho is calculated as trivalent, with its 4f electrons held in the core, so their moment and levels are left out. Its PAW file is pslibrary's, regenerated with an added f projector that was set by agreement with VASP.", "A partly filled 5f shell has several states in r²SCAN, and a calculation can end in one that is up to 0.1 eV per atom above the lowest, with another gap and another ranking of the magnetic orders.", "The moments on neptunium are the spins alone, without the orbital moment, which opposes the spin and is usually as large or larger. The real moments on neptunium, and their order, may be quite different, or they may vanish.", "The ground state's values with spin–orbit coupling are our DFT code's without it, plus the changes that VASP finds in r²SCAN, since our DFT code can't add it with our PAW files that hold 4f electrons in the core.", "r²SCAN can give a metal moments that are too large, or that the real one lacks, and can choose the wrong order."], "caution": "Some of these results are doubtful; see the notes after them.", "values": {"magnetic_order_without_4f_moments": "ferromagnetic", "kind_of_order_is_decided_in_this_method": false, "net_moment_without_4f_moments_μB_per_formula_unit": 2.0, "magnetisation_without_4f_moments_T": 0.069, "site_moments_without_4f_moments_μB": {"Np": 0.63, "O1": -0.05, "O2": -0.03}, "spin_polarisation_at_fermi_level_percent_without_4f_moments": 100, "whole_band_gap_of_the_insulating_spin_eV": 1.85, "with_spin_orbit": {"sizes_of_spin_moments_without_4f_moments_μB": {"Np": 0.6}, "net_spin_moment_without_4f_moments_μB_per_formula_unit": 1.85}, "without_it_on_the_same_k_points": {"sizes_of_spin_moments_without_4f_moments_μB": {"Np": 0.63}, "net_spin_moment_without_4f_moments_μB_per_formula_unit": 2.0}, "list_of_orders": [{"order": "spins opposed in none of the Np–Np pairs at 3.97 Å, all at 6.61 Å and none at 6.87 Å", "energy_meV_per_magnetic_atom": -0.1}, {"order": "parallel spins", "energy_meV_per_magnetic_atom": 0}, {"order": "spins opposed in 2/3 of the Np–Np pairs at 3.97 Å, 1/3 at 6.61 Å and 2/3 at 6.87 Å", "energy_meV_per_magnetic_atom": 0.1}, {"order": "spins opposed in 2/3 of the Np–Np pairs at 3.97 Å, 1/3 at 6.61 Å and 1/3 at 6.87 Å", "energy_meV_per_magnetic_atom": 0.1}]}, "structure": {"cell": {"a": 7.934, "c": 18.595}, "sites": [["Cs", "6c", 0, 0, 0.3799], ["Ho", "3a", 0, 0, 0], ["Np", "9d", 0.5, 0, 0.5], ["O", "18h", 0.1275, 0.8725, 0.1851], ["O", "18h", 0.1354, 0.8646, 0.9339]], "relaxed_in": "r²SCAN", "starting_structure": "a calculated one from the Alexandria database"}, "ground_state": {"method": "r²SCAN", "program": "our DFT code", "energy_above_hull_meV_per_atom": 8}, "notes_on_the_results": {"notes": ["By their coarse meshes of k-points, the list's energies can be several meV off.", "The magnetic order is undecided, since the lowest states are too close to rank with confidence. One of them has opposed spins and no net moment, and the values are for another. The pairs that O bridges at over 140° are Np–O–Np at 3.97 Å (141°).", "This is the lowest state found from seven collinear starts. The list's distances and energies, per Np, are from rougher runs with fewer k-points, on the structure relaxed from parallel spins. The differences below zero are too small for those runs to tell, and the lowest had no final run. The list leaves out further states, from +0.1 up.", "The ground state's Fermi level lies about 0.1 eV above a gap of about 0.5 eV, with 2 electrons between them for every 18 atoms, and less than 0.1 eV below a gap of about 1.2 eV, with 1 hole between them for every 18 atoms. It is a half-metal, with its gap in the minority spin. r²SCAN puts the filled 5f levels of neptunium too high and the empty ones too low, which can close a gap, and then makes its magnetic order and spin polarisation unreliable. Such salts are usually insulators, so the real crystal may well have a gap."]}}